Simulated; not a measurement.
{"formula": "AgCoTe4", "space_group": "C2/m", "property": "surface energy and work function", "of": {"face": "(0 0 1)", "termination": "half a plane of Ag, with Te at 1.35 Å beneath it as cut"}, "method": {"name": "r²SCAN+rVV10 on a slab", "program": "dft", "known_error": "In our r²SCAN tests, work functions were 0.2 eV too low on average and up to 0.7 (37 faces of 16 crystals), and five elements' mean surface energies within 21% of measurement; compounds' are untested."}, "notes": ["The surface stress is rough: in our test on one face of a metal, it went from 0.8 to 1.9 N/m with the mesh and the thickness.", "The cut leaves half of one plane on each side, and a face that ends in a whole plane can have very different values.", "The cut breaks 12.2 Ag–Te (2.75 to 2.96 Å) bonds per nm², for the two new faces together.", "The slab is bare and stoichiometric. A learned potential (PET-OMat) chose its cut and starting positions, from which r²SCAN+rVV10 relaxed it. A reconstruction may have been missed, and no other thickness was tried.", "The values leave out spin–orbit coupling."], "structure": {"cell": {"a": 12.588, "b": 3.915, "c": 7.344, "beta": 124.35}, "sites": [["Ag", "2a", 0, 0, 0], ["Co", "2d", 0, 0.5, 0.5], ["Te", "4i", 0.1168, 0, 0.777], ["Te", "4i", 0.3569, 0, 0.6367]], "relaxed_in": "r²SCAN+rVV10", "starting_structure": "a calculated one from the Alexandria database", "slab": {"atoms": 36, "thickness_A": 18.2, "surface_cell": {"a": 3.92, "b": 12.59, "gamma": 90.0}}}, "values": {"surface_energy_J_per_m2": 0.67, "work_function_eV": 4.21, "tensile_surface_stress_averaged_over_directions_N_per_m": 0.3, "outer_atoms_move_out_from_slab_middle_A": {"Ag": -0.26}}, "ground_state": {"method": "r²SCAN+rVV10", "program": "dft", "energy_above_hull_meV_per_atom": 40, "magnetic_order": "none"}, "notes_on_the_results": {"notes": ["Another cut of this face gives 0.68 J/m², as the mean of its two sides."]}, "run_times": {"this_property": ["The learned potential PET-OMat, first guess at the structure, which DFT may not use (6 atoms): 9 s on 4 vCPUs (AMD EPYC).", "The learned potential PET-OMat, screening and relaxations of candidate slabs, 3 runs (at most 112 atoms): from 42 s (1 face) to 5.3 min (15 faces) on 16 vCPUs (AMD EPYC), summing to 6.9 min.", "r²SCAN+rVV10 relaxation in a fixed cell, 6 runs (cell with vacuum): from 52 s (18 atoms, 60 k-points, 4 steps) to 5.8 min (36 atoms, 30 k-points, 9 steps) on 16 vCPUs (Intel Xeon), summing to 15 min.", "r²SCAN+rVV10 single point, 11 runs: from 28 s (6 atoms, 1,386 k-points) to 2.0 min (36 atoms, 63 k-points, cell with vacuum) on 16 vCPUs, summing to 12 min.", "Together these used 9.3 vCPU-hours.", "These runs were for 6 cuts of its faces together."]}}